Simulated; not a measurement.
{"formula": "BiF3", "space_group": "Pnma", "property": "band gap", "method": {"name": "HSE06, without phonons or spin–orbit coupling, but for the values that name the coupling", "program": "our DFT code", "known_error": "In our tests on 56 compounds of Tl, Pb or Bi, HSE06 without spin–orbit coupling missed the measured gap by 0.5 eV on average, and was usually too wide."}, "notes": ["HSE06's band edges were sought on its k-mesh, at points where the ground state's bands lie at or near their edges, and where its own levels pointed to a narrower gap. So a place that symmetry doesn't fix is usually taken from those bands, and is only rough.", "The change that spin–orbit coupling makes to the gap is from HSE06 made self-consistent with it.", "In our tests on 16 gaps under 4 eV, HSE06 with the coupling was 0.2 eV narrower than measured on average, and it can be 1 eV narrower in an ionic crystal.", "Coordinates of k are in the reciprocal axes of the conventional cell."], "structure": {"cell": {"a": 6.552, "b": 7.051, "c": 4.814}, "sites": [["Bi", "4c", 0.1368, 0.25, 0.0355], ["F", "4c", 0.4635, 0.25, 0.876], ["F", "8d", 0.1641, 0.5594, 0.8593]], "relaxed_in": "r²SCAN", "starting_structure": "a calculated one from the Materials Project"}, "values": {"band_gap_eV": 6.17, "gap_type": "indirect", "valence_top_at": "near k = (0.16, 0, 0)", "conduction_bottom_at": "near k = (0.28, 0, 0.35)", "least_direct_gap_eV": 6.28, "least_direct_gap_at": "near k = (0.21, 0, 0.22)", "band_gap_with_spin_orbit_eV": 5.03, "least_direct_gap_with_spin_orbit_eV": 5.14}, "ground_state": {"method": "r²SCAN", "program": "our DFT code", "energy_above_hull_meV_per_atom": 0, "band_gap_eV": 5.32, "band_gap_with_spin_orbit_eV": 4.22, "magnetic_order": "none"}, "notes_on_the_results": {"notes": ["The remaining notes are on the crystal's structure and ground state.", "Only estimates put some other structures of this formula higher, so one may still be lower. They rest partly on stored DFT results in ABINIT's r²SCAN and our DFT code's r²SCAN+D4, shifted by a fit to the scale of our DFT code's r²SCAN, and partly on structures that a learned potential relaxed, and DFT didn't."]}, "run_times": {"this_property": ["Our DFT code, HSE06 single point with band energies, 2 runs (16 atoms, bands at 5 k-points): 27 s (16 k-points) and 74 s (36 k-points) on 16 vCPUs (AMD EPYC).", "Our DFT code, HSE06+SOC single point with band energies (16 atoms, 16 k-points, bands at 5 k-points): 6.2 min on 16 vCPUs (AMD EPYC).", "Together these used 2.1 vCPU-hours."]}}